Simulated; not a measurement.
{"formula": "V4OF11", "space_group": "P1", "property": "refractive index and optical absorption", "method": {"name": "r²SCAN+U by independent particles, moved to HSE06's gap, without excitons, local fields, phonons or spin–orbit coupling", "program": "dft", "known_error": "We have no test on magnets, and in our tests on 54 other crystals with direct gaps over 1.2 eV, it missed the refractive index measured below the gap by 3% on average."}, "notes": ["The onsets share the error of HSE06's gap. In our tests on seven magnetic oxides of Ti or V, HSE06's gap was 0.9 to 2.2 eV wider than the measured one.", "Coordinates of k are in the reciprocal axes of the conventional cell.", "The remaining notes are on the crystal's structure and ground state.", "In our tests on five chlorides and bromides, the gap in r²SCAN with a U was up to 1.5 eV too narrow. We have tested no fluoride, whose gap may be several eV too narrow.", "r²SCAN+U can choose the wrong magnetic order, or give one to a crystal that really has none."], "caution": "Some of these results are doubtful; see the notes after them.", "structure": {"cell": {"a": 5.091, "b": 5.315, "c": 8.866, "alpha": 73.92, "beta": 90.13, "gamma": 61.97}, "sites": [["V", "1a", 0, 0, 0], ["V", "1a", 0.2309, 0.4731, 0.7569], ["V", "1a", 0.4855, 0.9817, 0.499], ["V", "1a", 0.739, 0.4852, 0.2492], ["O", "1a", 0.1377, 0.2233, 0.9256], ["F", "1a", 0.1796, 0.2208, 0.3182], ["F", "1a", 0.2154, 0.7208, 0.8818], ["F", "1a", 0.2434, 0.2377, 0.6271], ["F", "1a", 0.2955, 0.7344, 0.1842], ["F", "1a", 0.3201, 0.724, 0.5735], ["F", "1a", 0.6537, 0.2205, 0.8275], ["F", "1a", 0.6703, 0.2296, 0.4288], ["F", "1a", 0.7368, 0.7207, 0.376], ["F", "1a", 0.7437, 0.2311, 0.128], ["F", "1a", 0.8066, 0.7365, 0.0716], ["F", "1a", 0.8075, 0.7402, 0.6792]], "relaxed_in": "r²SCAN+U (U = 1 eV on V)", "starting_structure": "a calculated one from the Materials Project"}, "values": {"refractive_index_at_long_wavelengths": 1.73, "electronic_permittivity": 3.0, "refractive_index_at_589_nm": 1.82, "refractive_index_at_589_nm_by_polarisation": {"at 49° from a": 1.68, "at 20° from c": 1.7, "at 40° from b": 2.04}, "birefringence_at_long_wavelengths": 0.278, "birefringence_at_589_nm": 0.364, "abbe_number": 8.3, "onset_of_direct_absorption_at_1_per_μm_eV": 2.95, "onset_above_band_gap_eV": 0.03, "onset_of_direct_absorption_at_10_per_μm_eV": 3.17, "direct_absorption_at_589_nm_per_μm": 0, "efficiency_of_an_ideal_solar_cell_0.5_μm_thick_by_direct_absorption_percent": 5.0}, "ground_state": {"method": "r²SCAN+U", "program": "dft", "energy_above_hull_meV_per_atom": 0, "magnetic_order": "ferromagnetic"}, "notes_on_the_results": {"notes": ["Every transition is moved up by 1.56 eV, which makes the least direct gap 2.95 eV, as in HSE06. The band gap in HSE06 is 2.92 eV, and without phonons nothing is absorbed between the two.", "The transition across r²SCAN+U's least direct gap, at a point near k = (0.38, 0.3, 0.45), is forbidden or nearly so: its Kane energy 2|p|²/m is under 0.01 eV. No transition at that point up to 3.0 eV higher has a mean Kane energy of 1 eV.", "The polarisations' onsets lie close together: their spread, from where one reaches 1 per μm to where all do, is 0.05 eV.", "Up to 10 eV, the mean ε₂, smoothed, has peaks of 3.3 at 3.6 eV, 0.97 at 6.5 eV and 2.0 at 7.2 eV.", "Sunlight (AM1.5G) offers 2.3 mA/cm² above the band gap of 2.92 eV, of which a film 500 nm thick on a mirror, with no reflection at its front, absorbs 2.1. With only the radiative loss of a perfect absorber with that gap, a film's efficiency would be 5.0%. That is as uncertain as the absorption near the edge.", "The shift exceeds the gap that it corrects, so the strength of the absorption near the edge is uncertain. Where that absorption is strong, the index is uncertain too, even at long wavelengths. In a magnet one shift for all transitions is crude, and those within an ion's own shell, which colour many such crystals, are missing."]}, "run_times": {"this_property": ["HSE06 single point with band energies (16 atoms, 32 k-points, bands at 3 k-points, spin-polarised): 95 s on 16 vCPUs (AMD EPYC).", "r²SCAN+U single point with independent-particle optics, 2 runs (16 atoms, 224 k-points, spin-polarised): 4.8 min (1 k-point for the optics, 41 empty bands) and 32 min (66 empty bands) on 16 vCPUs.", "Together these used 10 vCPU-hours."]}}